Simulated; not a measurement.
{"property": "capture of carriers at a defect's level", "host": "β-Ga₂O₃", "formula": "Ga2O3", "space_group": "C2/m", "defect": "C on a site of O next to an interstitial Li", "symbol": "C_O–Li_i", "level": "(+1/0)", "lies_on": "site 2 of O's 3 kinds (4 Ga at a mean 2.01 Å in the crystal)", "method": "Every value is calculated by DFT, and not measured, in our plane-wave PAW DFT code. Each is under its method's name: the screened hybrid HSE06; DD-r²SCAN, which is r²SCAN with a share of 1/ε∞ = 0.265 of unscreened exact exchange; the middle-range hybrid HISS; or plain r²SCAN, whose gap is too narrow. The cell has 170 sites, on r²SCAN's lattice, with one mean-value k-point and smooth cutoffs centred on 510 eV (HSE06 and HISS) and 540 eV (DD-r²SCAN and r²SCAN). Each charge's start came from a search of many sites, shapes and spins in r²SCAN and HSE06, on an earlier build. HSE06 relaxed those starts. To find two states that a downhill path joins, one charge's structure is then given the other charge and relaxed. Each method relaxed both states at those spins, and followed each along the line through the minima, with closed shells kept unpolarised. Lower electronic states were searched for at both minima's structures, and not at the other points. The points take a looser SCF tolerance than the default, which moved a test's energy by under 0.2 meV. Where the carrier leaves its orbital on the defect, the difference of the two curves is extended as a straight line. Levels have Kumagai and Oba's correction (Phys. Rev. B 89, 195205), and count from that method's own band edges. The ions beyond the cell are added, as a second vibration that a point charge displaces, to the relaxation energies, Huang–Rhys factors, light, barriers and cross-sections. Cross-sections follow Alkauskas, Yan and Van de Walle (Phys. Rev. B 90, 075202), on each method's anharmonic curves. All take HSE06's electron–phonon coupling with the bands within 26 meV of the edge, uncorrected for the cell's charge, and a point charge's Sommerfeld factor at HSE06's harmonic mean mass. That analysis is by our own code. There is no spin–orbit coupling, dispersion term, vibrational entropy or narrowing of the gap by vibrations.", "lab_check": {"result": "This kind missed most of the marks that were set before it was compared with measurements. Only its levels passed. The figures are HSE06's, mostly for Si, Ge and GaN, and no gate oxide or silicon nitride was checked.", "levels": "Passed in HSE06 and DD-r²SCAN, and missed in the other two. 55 of 57 were found, and missed by 0.13 eV on average (10% of the gap), and by up to 0.67. DD-r²SCAN's missed by 0.13, HISS's by 0.18 and r²SCAN's by 0.28. Differences within a host missed by 0.14 eV, which is 90% of their mean size, though those over 0.2 eV had the right sign in 93% of pairs. The only three in oxides (Ga₂O₃ and ZnO) were all about 0.4 eV too shallow (34 to 71% of their depth). HSE06's gaps of GaN and AlN are 8% too narrow, and the other hybrids' 5 to 16% too wide. Oxides' gaps may be further off.", "relaxation_energies": "Missed. 20 were too large by 0.17 eV on average (53% of the measured mean), as an offset and not a factor, and the other hybrids' were larger still. In GaN about 0.07 eV of that comes from how the measured ones are defined. Changes within a host were good to 28%, and those over 0.1 eV had the right sign in 96% of pairs. Ten phonon energies were 37% too low, largely as they leave out the ions beyond the cell.", "light": "Missed. All 16 energies were too low, by 0.45 eV on average (17%; DD-r²SCAN's missed by 12% and HISS's by 11%) and by up to 1.3 in ZnO, though changes over 0.2 eV within a host all had the right sign. Ten widths in GaN were within 11% on average, but their order was unreliable.", "cross_sections": "Missed badly. 30 of 44 got a value. The 16 that release under three times their relaxation energy were off by a median factor of 10, and by up to 10⁵. The other 14 were off by a median factor of about 6,000, and by up to 10¹⁰ or more, nearly all too low, as were all 7 at attractive centres.", "barriers": "Missed. The cross-sections' own had a value for only 11, which missed by 0.02 eV on average, or as much as their size. Of the 16 classical barriers on the curves, 8 were under 0.1 eV, and the rest were 0.12 to 2.3 eV. So a high barrier or a small cross-section here doesn't show that the real capture is slow."}, "known_error": "A random sample, of 69 levels of 25 defects, was repeated in HSE06 in a cell about twice as large, at one k-point. In gaps over 2 eV the levels moved by 0.3% of the gap on average, the relaxation energies by 1.5% of their mean and the barriers by 5% of theirs. In narrower gaps those were 1.3%, 7% and 27%, the last mostly in a few cases. Cross-sections typically moved under twofold, but at worst by over 10⁵ (in Ge). By the later, fuller set of those repeats, about one in nine distances between the minima, and one in seven Huang–Rhys factors, moved by 10% or more. Searching 26 crossings in all coordinates changed their barriers by about 20% of their mean, and lowered 5 by over 0.1 eV. In a small cell, VASP's HSE06 repeated 172 sums of the two relaxation energies to 0.3% of their mean in the wider gaps, and to 0.5% in the narrower. In one more it ended in another electronic state, and was 55% higher. A barrier that rests on an extended curve is rough. Searching 61 defects again, with three times the random moves, found a lower state at 7 of their 183 stable charges (4%).", "definitions": "Q is the mass-weighted distance along the straight line from the higher charge's minimum (x = 0) to the lower's (x = 1). A charge's relaxation energy is its energy at the other's structure above its own minimum. Its phonon energy is from the cell's curvature along Q about that minimum, and its Huang–Rhys factor counts the phonons in its relaxation. A barrier on the curves is the least classical energy at which the two states meet, with the carrier at its band's edge. Tunnelling or a crossing off the line can make a real activation energy far lower, and a repulsive centre's field adds to it. Marcus's is (released − λ)²/4λ, for the mean relaxation energy λ, where the two are within twofold. A capture is inverted if it releases more than the final charge's relaxation energy. Light's energies are vertical ones, between the level and that band's edge. They're given where they lie in the gap and both charges keep the carrier on the defect, and don't show that it glows. A width is at half height, for a Gaussian. It takes one vibration along the line for all those in the cell, and so is narrower than they would give wherever soft and stiff ones both take part. A cross-section is for direct capture by many phonons alone, into one final structure, and is the coefficient over √(3kT/m), with the density-of-states mass. It leaves out capture through excited or hydrogen-like states, other vibrations, Auger capture and light, so a real one can be far larger. The carrier is taken to be in its band, though many oxides trap holes by themselves. A host's atom between the sites, with an empty site beside it, has sometimes just swung aside by about 1 Å, with its bonds whole. A small v is a vacancy.", "notes_with_values_in_HSE06_unless_they_name_another_method": ["In this host HSE06 traps a hole with no defect, about 0.24 eV from its band's edge. So a defect binds one only by as much as its level is deeper than that.", "Some of these results are doubtful; see the notes after them."], "band_gap_eV": {"HSE06": 4.21, "DD-r²SCAN": 5.54, "HISS": 5.39, "r²SCAN": 3.02}, "level_above_valence_band_eV": {"HSE06": 1.8, "DD-r²SCAN": 2.41, "HISS": 2.44, "r²SCAN": 0.9}, "distance_between_the_minima_u½Å": {"HSE06": 3.42, "DD-r²SCAN": 3.16, "HISS": 3.13, "r²SCAN": 3.17}, "longest_move_of_an_atom_Å": {"HSE06": 0.3, "DD-r²SCAN": 0.26, "HISS": 0.25, "r²SCAN": 0.27}, "part_of_each_relaxation_energy_from_ions_beyond_the_cell_eV": 0.3, "states": [{"charge": 1, "net_spin_μB": 0, "structure_in_HSE06": "One C lies 0.44 Å from a 4-fold site of O, with 3 Ga at 1.98 to 2.05 Å, 1 Li at 2.10 Å and 1 O at 2.39 Å. One Li lies between the sites, with 3 O at 1.78 to 1.93 Å, 1 C at 2.10 Å and 3 Ga at 2.36 to 2.55 Å. Those two atoms are 2.10 Å apart.", "relaxation_energy_eV": {"HSE06": 1.14, "DD-r²SCAN": 1.22, "HISS": 1.29, "r²SCAN": 0.92}, "phonon_energy_meV": {"HSE06": 26, "DD-r²SCAN": 29, "HISS": 30, "r²SCAN": 25}, "Huang_Rhys_factor": {"HSE06": 37.0, "DD-r²SCAN": 36.0, "HISS": 37.0, "r²SCAN": 29.0}}, {"charge": 0, "net_spin_μB": 1, "structure_in_HSE06": "One C lies on a 4-fold site of O, with 4 Ga at 1.93 to 2.24 Å and 1 Li at 2.17 Å. One Li lies between the sites, with 3 O at 1.78 to 1.89 Å, 1 C at 2.17 Å and 2 Ga at 2.27 to 2.33 Å. Those two atoms are 2.17 Å apart.", "relaxation_energy_eV": {"HSE06": 1.35, "DD-r²SCAN": 1.31, "HISS": 1.32, "r²SCAN": 1.16}, "phonon_energy_meV": {"HSE06": 28, "DD-r²SCAN": 30, "HISS": 30, "r²SCAN": 27}, "Huang_Rhys_factor": {"HSE06": 41.0, "DD-r²SCAN": 38.0, "HISS": 37.0, "r²SCAN": 35.0}}], "electron_capture": {"reaction": "C_O–Li_i(+1) + e⁻ → C_O–Li_i(0)", "centre": "attractive", "energy_released_eV": {"HSE06": 2.4, "DD-r²SCAN": 3.13, "HISS": 2.95, "r²SCAN": 2.12}, "Marcus's_barrier_eV": {"HSE06": 0.27, "DD-r²SCAN": 0.69, "HISS": 0.52, "r²SCAN": 0.28}, "emitted_light_eV": {"HSE06": 1.06, "DD-r²SCAN": 1.82, "HISS": 1.63, "r²SCAN": 0.96}, "its_width_at_0_K_eV": {"HSE06": 0.55, "DD-r²SCAN": 0.54, "HISS": 0.54, "r²SCAN": 0.52}, "absorbed_light_that_frees_the_carrier_eV": {"HSE06": 3.55, "DD-r²SCAN": 4.34, "HISS": 4.23}, "doubts_on_the_cross_section": "With the coupling at C_O–Li_i(+1) instead, HSE06 gives 2e-18 cm². An attractive centre often captures much faster through its hydrogen-like states.", "direct_multiphonon_cross_section_at_300_K_cm²": {"HSE06": 3e-17, "DD-r²SCAN": 7.4e-22, "HISS": 1.2e-20, "r²SCAN": 3.8e-17}, "its_range_among_the_hybrids_in_decades": 4.6, "in_HSE06": {"coupling_eV_per_u½Å": 0.0071, "coupling_taken_at": "C_O–Li_i(0)", "Sommerfeld_factor_at_300_K": 7.7, "coefficient_at_300_K_cm³_per_s": 6.7e-10, "cross_section_cm²": {"150 K": 1e-17, "450 K": 6.7e-17}, "its_activation_energy_near_300_K_eV": 0.05}}, "hole_capture": {"reaction": "C_O–Li_i(0) + h⁺ → C_O–Li_i(+1)", "centre": "neutral", "energy_released_eV": {"HSE06": 1.8, "DD-r²SCAN": 2.41, "HISS": 2.44, "r²SCAN": 0.9}, "barrier_rests_on_an_extended_curve_in": "DD-r²SCAN and HISS", "barrier_on_the_curves_eV": {"r²SCAN": 0.0}, "Marcus's_barrier_eV": {"HSE06": 0.06, "DD-r²SCAN": 0.26, "HISS": 0.25, "r²SCAN": 0.0}, "emitted_light_eV": {"HSE06": 0.66, "DD-r²SCAN": 1.2, "HISS": 1.16}, "its_width_at_0_K_eV": {"HSE06": 0.47, "DD-r²SCAN": 0.5, "HISS": 0.52}, "absorbed_light_that_frees_the_carrier_eV": {"HSE06": 3.15, "DD-r²SCAN": 3.72, "HISS": 3.76, "r²SCAN": 2.06}, "direct_multiphonon_cross_section_at_300_K_cm²": {"HSE06": 1.2e-16, "DD-r²SCAN": 3.4e-19, "HISS": 1e-18, "r²SCAN": 3.3e-15}, "its_range_among_the_hybrids_in_decades": 2.5, "in_HSE06": {"coupling_eV_per_u½Å": 0.0078, "coupling_taken_at": "C_O–Li_i(+1)", "Sommerfeld_factor_at_300_K": 1.0, "coefficient_at_300_K_cm³_per_s": 7e-10, "cross_section_cm²": {"150 K": 8.3e-17, "450 K": 1.7e-16}, "its_activation_energy_near_300_K_eV": 0.02}}, "agreement_between_methods": {"the_level_lies": {"in the gap's lower half": "HSE06, DD-r²SCAN, HISS and r²SCAN"}, "the_lower_barrier_on_the_curves_is": {"neither, within 0.05 eV or both too high": "HSE06", "the hole's": "DD-r²SCAN, HISS and r²SCAN"}, "the_electron's_capture_is": {"inverted": "HSE06, DD-r²SCAN, HISS and r²SCAN"}, "the_hole's_capture_is": {"inverted": "HSE06, DD-r²SCAN and HISS", "not inverted": "r²SCAN"}, "range_of_λ_among_the_hybrids_as_percent_of_its_mean": 5}, "atoms_in_HSE06": {"orbital_that_takes_the_carrier": "By Löwdin's projections at x = 0.5 and one k-point, which can make like atoms differ, it has 64% on C1 (mostly p), 6% on O3 (mostly p) and 5% on Ga5 (mostly p), and 2% on the half of the atoms that is furthest from the defect.", "bonds_and_near_distances_that_change_most_Å_from_+1_to_0": ["Ga5–C1 2.727 → 2.235", "Ga2–Li1 2.369 → 2.273", "Ga4–Li1 2.546 → 2.637", "Ga6–O4 2.172 → 2.093", "C1–Li1 2.097 → 2.174", "Ga5–O5 1.845 → 1.920"], "columns": "atom | place at x = 0, in Å from the defect's middle | move to x = 1, in Å | moments at x = 0 and 1, in μB | Bader charges likewise", "nearest_atoms": ["C1 | 0.23 -0.24 0.99 | 0.03 0.23 0.18 | 0.00 0.55 | -1.04 -1.42", "Li1 | -0.23 0.24 -0.99 | -0.01 -0.14 0.06 | 0.00 0.01 | 0.86 0.86", "O1 | 1.34 0.06 -1.82 | -0.01 0.01 0.05 | 0.00 0.00 | -1.40 -1.40", "O2 | -1.35 1.62 -0.62 | 0.03 -0.02 -0.03 | 0.00 0.00 | -1.39 -1.39", "O3 | -1.15 -1.40 -0.57 | -0.14 -0.04 -0.08 | 0.00 0.02 | -1.31 -1.38", "Ga1 | 1.91 0.00 -0.03 | -0.06 0.07 0.12 | 0.00 0.04 | 1.80 1.75", "Ga2 | -1.75 0.11 0.82 | 0.05 -0.03 -0.01 | 0.00 0.03 | 1.92 1.88", "Ga3 | 0.19 -1.45 2.65 | 0.00 0.07 0.04 | 0.00 0.05 | 1.94 1.91", "Ga4 | -1.80 1.65 -2.42 | 0.01 -0.01 0.00 | 0.00 0.00 | 1.96 1.96", "Ga5 | 0.08 1.74 2.87 | 0.04 -0.16 -0.12 | 0.00 0.10 | 2.00 1.96", "O4 | 0.29 3.04 1.30 | 0.01 0.05 -0.03 | 0.00 0.04 | -1.33 -1.34", "O5 | -0.22 3.22 3.93 | 0.03 -0.10 -0.08 | 0.00 0.00 | -1.34 -1.34", "Ga6 | 0.14 4.69 2.70 | 0.01 -0.07 -0.02 | 0.00 0.00 | 2.05 2.05"]}, "curves_in_HSE06": {"columns": "x | Q in u½Å | the cell's energy in eV above its own minimum, of C_O–Li_i(+1) | of C_O–Li_i(0). Brackets mark a point that the curve leaves out, as one charge's electrons are changing their state there or before it, and a dash one that wasn't obtained.", "points": ["-1.65 | -5.65 | 2.611 | –", "-1.22 | -4.16 | 1.401 | (4.194)", "-0.80 | -2.73 | 0.602 | (3.322)", "-0.39 | -1.35 | 0.145 | 2.027", "0.00 | 0.00 | 0.000 | 1.049", "0.25 | 0.86 | 0.057 | 0.593", "0.50 | 1.71 | 0.223 | 0.266", "0.75 | 2.57 | 0.490 | 0.067", "1.00 | 3.42 | 0.847 | 0.000", "1.36 | 4.66 | 1.486 | 0.150", "1.71 | 5.86 | (2.348) | 0.664", "1.98 | 6.78 | – | 1.499", "2.20 | 7.54 | – | 2.683"]}, "host_crystal": {"primitive_cell_Å": ["0.0000 3.0398 0.0000", "-1.3888 0.0000 5.6410", "6.1283 -1.5199 0.0022"], "supercell_matrix": [[-2, -2, -1], [-4, 1, 0], [1, -1, -2]], "nearest_image_Å": 12.6, "means_over_directions_in_r²SCAN": {"optical_permittivity": 3.78, "static_permittivity": 11.0, "mean_longitudinal_optical_phonon_meV": 80}, "masses_of_one_band_and_valley_in_HSE06": {"electron": {"density_of_states": 0.27, "harmonic_mean": 0.27}, "hole": {"density_of_states": 3.7, "harmonic_mean": 3.6}}}, "notes_on_the_results": {"notes_with_values_in_HSE06_unless_they_name_another_method": ["This C_O–Li_i(+1) lies 1.98 eV above the lowest that was found at that charge, which lies on site 3 of O's 3 kinds (3 Ga at a mean 1.87 Å in the crystal). The level between the two charges' lowest states, which needs a change of site, is at 3.78 eV from the valence band's edge.", "At its own structure C_O–Li_i(+1) has a lower electronic state than the one whose values are given: by 0.05 eV in HSE06 (net spin 0 μB), 0.19 eV in DD-r²SCAN (net spin 0 μB), 0.09 eV in HISS (net spin 0 μB) and 0.15 eV in r²SCAN (net spin 0 μB).", "At the other charge's structure C_O–Li_i(+1) has a lower electronic state than the one whose values are given: by 0.48 eV in HSE06 (net spin 2 μB), 0.63 eV in DD-r²SCAN (net spin 2 μB), 0.51 eV in HISS (net spin 2 μB) and 0.47 eV in r²SCAN (net spin 2 μB).", "C_O–Li_i(0) is never the lowest charge (a negative U), by at least 0.46 eV: +1 and -1 are equal at 3.32 eV from the valence band's edge, though their lowest states and its own aren't all on one kind of site."]}, "run_times": ["HSE06 relaxation and search for lower electronic states in our DFT code, 4 runs (171 atoms): 24 to 177 s each on one H100.", "HSE06 in our DFT code: both charges' relaxations, the points of both curves, and the searches for lower electronic states (171 atoms): 414 s on one H100.", "HSE06 relaxation of the perfect supercell, and band edges in the primitive cell, in our DFT code (170 atoms): 19 s on one H200.", "HSE06 electron–phonon couplings with the band edges in our DFT code (171 atoms): 182 s on one H100.", "DD-r²SCAN in our DFT code: both charges' relaxations, the points of both curves, and the searches for lower electronic states (171 atoms): 503 s on one H100.", "DD-r²SCAN relaxation of the perfect supercell, and band edges in the primitive cell, in our DFT code (170 atoms): 17 s on one H200.", "HISS in our DFT code: both charges' relaxations, the points of both curves, and the searches for lower electronic states (171 atoms): 514 s on one H100.", "HISS relaxation of the perfect supercell, and band edges in the primitive cell, in our DFT code (170 atoms): 51 s on one H200.", "r²SCAN in our DFT code: both charges' relaxations, the points of both curves, and the searches for lower electronic states (171 atoms): 1,662 s on 32 vCPUs (Intel Xeon 6975P-C).", "r²SCAN relaxation of the perfect supercell, and band edges in the primitive cell, in our DFT code (170 atoms): 20 s on 32 vCPUs (AMD EPYC)."]}